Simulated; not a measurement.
{"formula": "CrFeCoGa", "space_group": "F-43m", "property": "magnetic moments under pressure", "method": {"name": "r²SCAN, from cells of slightly less and more volume with the shape and atoms relaxed, at 0 K", "program": "dft", "known_error": "In our tests of r²SCAN on three strongly magnetic metals, the net moment's fall with pressure was within 12% of the measured one in two of them, but three times too small in YFe₂, and in 29 crystals whose d ln m/d ln V was 1 or more, another meta-GGA found no magnetic order in half, and typically differed by a factor of two in the rest."}, "notes": ["The remaining notes are on the crystal's structure and ground state.", "r²SCAN puts the magnetic metals Cr, Fe and Co too low in energy beside many of their compounds, so one that has been made can seem unstable, most of all where that element is among its competing phases.", "r²SCAN can give a metal moments that are too large, or that the real one lacks, and can choose the wrong order."], "structure": {"cell": {"a": 5.773}, "sites": [["Cr", "4a", 0, 0, 0], ["Fe", "4c", 0.25, 0.25, 0.25], ["Co", "4d", 0.75, 0.75, 0.75], ["Ga", "4b", 0.5, 0.5, 0.5]], "relaxed_in": "r²SCAN", "starting_structure": "a calculated one from the Materials Cloud three-dimensional crystals database, as copied in the data set Massive Atomic Diversity"}, "values": {"log_moment_slope_with_log_volume": 1.88, "hydrostatic_bulk_modulus_GPa": 132}, "ground_state": {"method": "r²SCAN", "program": "dft", "energy_above_hull_meV_per_atom": 182, "magnetic_order": "ferrimagnetic"}, "notes_on_the_results": {"notes": ["With 2% less and more volume (steps of 0.02 in ln V), and the shape and atoms relaxed, in the same magnetic order, the pressure changes by +2.78 and −2.50 GPa, which is a bulk modulus of 132 GPa.", "The integral of the spin density's size, which is 1.58 μB per atom, changes by −3.81% when squeezed and by +3.70% when stretched, so d ln m/d ln V is 1.88. The net moment changes by +0.002 and −0.001 μB per formula unit."]}, "run_times": {"this_property": ["r²SCAN relaxation in a fixed cell, 3 runs (4 atoms, 16×16×16 k-mesh, spin-polarised, 1 step): 10 to 12 s each on 16 vCPUs (AMD EPYC), summing to 34 s."]}}